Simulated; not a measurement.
{"formula": "CrVS4", "space_group": "P-6m2", "property": "lattice thermal conductivity", "of": {"temperature_K": 300}, "method": {"name": "the phonons' Boltzmann equation with three-phonon, four-phonon and isotope scattering but none by electrons or spins, and wave-like tunnelling between branches, on forces from r²SCAN+rVV10", "program": "The DFT code, phono3py 4.13 and FourPhonon 1.3, with our own scripts for the force constants", "known_error": "In our test of r²SCAN+rVV10 near 300 K on 14 crystals of layers or chains, and none of molecules, it was typically a factor of 1.4 from the measured value, and mostly too high. None of those was a metal or a magnet, or held hydrogen."}, "notes": ["The conductivity is a mean over directions, for the perfect lattice as it is at 0 K, whether or not that survives to this temperature.", "The force constants were fitted to the forces in 32 randomly displaced supercells, without the long-range forces of Born charges, for which the crystal's gap in r²SCAN+rVV10 is too narrow.", "Across weak bonds the value is the least sure: in three layered crystals, other random supercells moved it by 11 to 24%, and the ratio of the best direction to the worst by up to 37%.", "The strongest bonds set the cubic forces' share, which says little of a loosely held atom.", "The carriers' medians are weighted by the heat that each mode carries, and that of the free path needn't be the product of the other two. These medians follow whichever modes still carry the heat, so more scattering can raise them.", "The carriers' speed along a direction is only its part that way, and the figures that name no direction are of the mean.", "Branches are counted from the lowest at each wavevector.", "The phonons' mesh has 2,205 wavevectors, and a listed mode's share of the heat is that of all its equivalent wavevectors together. The modes nearest Γ also stand for the longer waves that the mesh misses, so their shares, and those of the lowest frequencies, depend on the mesh.", "The grains' walls are taken to scatter every phonon. The values by axis within one grain include tunnelling.", "The crystal is taken as perfectly ordered, and any mixing of its elements on one kind of site, as in a solid solution, would usually lower the conductivity, and greatly if their masses differ widely.", "As calculated, the crystal has no gap, or one of under 0.1 eV. Heat that electrons carry, which is most of a good metal's, is left out, and so is their scattering of phonons.", "An element's sites are numbered in the order in which the structure lists them.", "The heat capacity and the diffusivity too are the vibrations' alone.", "Wavevectors q are in the reciprocal axes of the conventional cell.", "The remaining notes are on the crystal's structure and ground state.", "r²SCAN+rVV10 can choose the wrong magnetic order, or give one to a crystal that really has none."], "caution": "The crystal's structure or ground state is in some doubt; see the notes after the results.", "values": {"conductivity_W_per_m_K": 48, "conductivity_by_axis_W_per_m_K": {"a": 71, "b": 71, "c": 3.4}, "isotopically_pure_conductivity_W_per_m_K": 49, "conductivity_in_100_nm_grains_W_per_m_K": 23, "conductivity_by_axis_within_one_100_nm_grain_W_per_m_K": {"a": 34, "b": 34, "c": 1.2}, "frequency_below_which_heat_is_carried_in_100_nm_grains_cm-1": {"50%": 131, "90%": 221}, "percent_of_heat_by_the_lowest_three_branches_in_100_nm_grains": 43, "lattice_thermal_diffusivity_mm2_per_s": 24, "isochoric_heat_capacity_MJ_per_m3_K": 2.03, "heat_carriers": {"median_free_path_nm": 100, "median_speed_km_per_s": 3.7, "median_lifetime_ps": 19, "percent_of_heat_capacity_that_carries_half_the_heat": 4.2}, "heat_carriers_along_the_best_direction": {"median_speed_km_per_s": 3.3, "median_lifetime_ps": 18, "percent_of_heat_capacity_that_carries_half_the_heat": 2.6}, "heat_carriers_along_the_worst_direction": {"median_speed_km_per_s": 1.8, "median_lifetime_ps": 54, "percent_of_heat_capacity_that_carries_half_the_heat": 0.16}, "frequency_below_which_heat_is_carried_cm-1": {"50%": 99, "90%": 195}, "percent_of_heat_by_frequency_cm-1": {"0 to 25": 4, "25 to 50": 17, "50 to 75": 15, "75 to 100": 14, "100 to 125": 12, "125 to 150": 11, "150 to 175": 10, "175 to 200": 8, "200 to 225": 4, "over 225": 5}, "percent_of_heat_by_branch": {"1": 13, "2": 16, "3": 16, "4": 16, "5": 18, "6": 17, "7 to 18": 4}, "modes_that_carry_the_most_heat": [{"branch": 4, "at": "q = (1/21, 0, 1/5)", "equivalent_wavevectors": 12, "frequency_cm-1": 40, "speed_km_per_s": 6.1, "lifetime_ps": 120, "percent_of_heat": 3.2}, {"branch": 3, "at": "q = (1/21, 0, 0)", "equivalent_wavevectors": 6, "frequency_cm-1": 39, "speed_km_per_s": 6.4, "lifetime_ps": 140, "percent_of_heat": 2.3}, {"branch": 2, "at": "q = (1/21, 0, 0)", "equivalent_wavevectors": 6, "frequency_cm-1": 24, "speed_km_per_s": 4.1, "lifetime_ps": 250, "percent_of_heat": 1.8}, {"branch": 2, "at": "q = (1/21, 0, 1/5)", "equivalent_wavevectors": 12, "frequency_cm-1": 26, "speed_km_per_s": 3.9, "lifetime_ps": 150, "percent_of_heat": 1.7}, {"branch": 5, "at": "q = (1/21, 1/21, 1/5)", "equivalent_wavevectors": 12, "frequency_cm-1": 66, "speed_km_per_s": 5.8, "lifetime_ps": 54, "percent_of_heat": 1.1}, {"branch": 5, "at": "q = (1/21, 0, 1/5)", "equivalent_wavevectors": 12, "frequency_cm-1": 49, "speed_km_per_s": 5.3, "lifetime_ps": 65, "percent_of_heat": 1.1}, {"branch": 6, "at": "q = (1/21, 1/21, 2/5)", "equivalent_wavevectors": 12, "frequency_cm-1": 75, "speed_km_per_s": 6.5, "lifetime_ps": 41, "percent_of_heat": 1.0}, {"branch": 4, "at": "q = (1/21, 0, 2/5)", "equivalent_wavevectors": 12, "frequency_cm-1": 43, "speed_km_per_s": 4.2, "lifetime_ps": 82, "percent_of_heat": 0.9}], "heat_capacity_weighted_anharmonic_linewidth_percent_of_frequency": 0.42, "cubic_forces_at_classical_thermal_displacements_percent_of_harmonic": 13, "four_phonon_percent_of_heat_carrying_phonons_scattering": 3, "tunnelling_percent_of_conductivity": 0}, "structure": {"cell": {"a": 3.147, "c": 12.162}, "sites": [["Cr", "1a", 0, 0, 0], ["V", "1d", "1/3", "2/3", 0.5], ["S", "2g", 0, 0, 0.3777], ["S", "2h", "1/3", "2/3", 0.1188]], "relaxed_in": "r²SCAN+rVV10", "starting_structure": "a guess, made by putting other elements into another crystal's structure, and relaxing or resizing it with learned potentials"}, "ground_state": {"method": "r²SCAN+rVV10", "program": "dft", "energy_above_hull_meV_per_atom": 103, "magnetic_order": "ferrimagnetic"}, "notes_on_the_results": {"notes": ["The forces are those of the ferrimagnetic state that was calculated, at 0 K. Its spins then have less symmetry than the crystal, so the fit averages the force constants over their domains, and misses the harmonic forces by 4.3%. Heat that the spins carry is left out, and so is their scattering of phonons. That scattering would lower the lattice's part, above all where the spins are disordered. In our test at 300 K, MnF₂, MnO and MnTe, and NiO and Fe₂O₃ with a U, came out at 0.7 to 1.4 times their measured conductivities, but Cr₂O₃ at 3.4 times.", "The conductivity would be 4% higher without four-phonon scattering, and 15% lower in the relaxation-time approximation.", "Our own correction for the longest sound waves, which phono3py's mesh samples poorly, gives 5% of the conductivity.", "By the fitted force constants, the lowest optical mode at Γ is 32 cm⁻¹, moving the atoms mostly perpendicular to c, with 55% of its kinetic energy on S (28% on S1 and 27% on S2), 22% on V and 22% on Cr; and the lowest mode of the waves that double the cell, at A, is 22 cm⁻¹, moving the atoms mostly perpendicular to c, with 55% of its kinetic energy on S (55% on S2) and 45% on Cr. Under 40 cm⁻¹ the fit can be off by tens of cm⁻¹, and can hide a weak instability. A mode can be low because its atoms are heavy, so these shares needn't show which atom is held most loosely.", "A separate calculation of its harmonic spectrum, by frozen waves, found no imaginary mode at its own wavevectors.", "The remaining notes are on the crystal's structure and ground state.", "The crystal's relaxation began in space group P3m1 with 6 atoms in the primitive cell, and ended within 0.03 Å of the higher symmetry of space group P-6m2.", "In its magnetic order, a distortion strains the crystal by up to 0.2% and shifts atoms by up to 0.01 Å, which is averaged out in the structure that is given.", "Calculated moments can open a gap as narrow as this crystal's in one that is really a metal, as r²SCAN's do in TaSe₂, though a real gap may also be wider."]}, "run_times": {"this_property": ["Drawing of randomly displaced supercells: 1 s on 4 vCPUs (AMD EPYC).", "r²SCAN+rVV10 single point, 36 runs (spin-polarised): from 44 s (72 atoms, 20 k-points) to 6.6 min (120 atoms, 36 k-points) on 16 vCPUs (AMD EPYC), summing to 85 min.", "phono3py and FourPhonon, phonon Boltzmann transport with three-phonon scattering and randomly sampled four-phonon processes, after a fit of force constants to given forces (6 atoms, 2,205 three-phonon q-points): 4.7 min on 16 vCPUs (AMD EPYC).", "Together these used 24 vCPU-hours."]}}